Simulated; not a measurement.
{"formula": "Ba2ZrSnO6", "space_group": "Fm-3m", "property": "band gap", "method": {"name": "HSE06, without phonons or spin–orbit coupling, but for the values that name the coupling", "program": "dft"}, "notes": ["The change that spin–orbit coupling makes to the gap is from HSE06 made self-consistent with it."], "values": {"band_gap_eV": 5.85, "gap_type": "indirect", "valence_top_at": "Γ", "conduction_bottom_at": "X", "least_direct_gap_eV": 5.9, "least_direct_gap_at": "X", "band_gap_with_spin_orbit_eV": 5.85, "least_direct_gap_with_spin_orbit_eV": 5.9}, "measured": ["Measured on BaZr0.5Sn0.5O3 (alloy, Pm-3m): band gap 4.2 eV (UV-vis diffuse reflectance at room temperature)."], "structure": {"cell": {"a": 8.332}, "sites": [["Ba", "8c", 0.25, 0.25, 0.25], ["Zr", "4a", 0, 0, 0], ["Sn", "4b", 0.5, 0.5, 0.5], ["O", "24e", 0.2514, 0, 0]], "relaxed_in": "r²SCAN", "starting_structure": "a calculated one from the Materials Project"}, "ground_state": {"method": "r²SCAN", "program": "dft", "energy_above_hull_meV_per_atom": 0, "band_gap_eV": 4.79, "band_gap_with_spin_orbit_eV": 4.79, "magnetic_order": "none"}, "notes_on_the_results": {"on_the_method": {"known_error": "In our tests on crystals other than halides to which it gave 4 to 6 eV, HSE06 missed 14 measured band gaps by 0.4 eV on average, nearly always too narrow, and 28 edges of absorption by as much, either way."}}, "run_times": {"this_property": ["HSE06 single point (10 atoms, 4×4×4 k-mesh): 8 s on 16 vCPUs (AMD EPYC).", "HSE06 single point with band energies (10 atoms, 3×3×3 k-mesh, bands at 1 k-point): 11 s on 16 vCPUs (AMD EPYC).", "HSE06+SOC single point with band energies (10 atoms, 3×3×3 k-mesh, bands at 1 k-point): 47 s on 16 vCPUs (AMD EPYC).", "Together these used 18 vCPU-minutes."]}}